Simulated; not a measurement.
{"formula": "Rb2Ga2O(BO3)2", "space_group": "P2_1/c", "property": "surface energy and band edges", "of": {"face": "(0 0 1)", "termination": "O, with RbO at 1.35 Å, RbGaO at 1.64 Å, Ga at 1.85 Å, O at 2.06 Å, OB at 2.19 Å, B at 2.44 Å, O at 2.88 Å, O at 3.01 Å, O at 3.30 Å, O at 3.43 Å, B at 3.87 Å, OB at 4.12 Å, O at 4.25 Å, Ga at 4.46 Å, RbGaO at 4.67 Å, RbO at 4.96 Å, O at 5.80 Å, O at 6.31 Å, RbO at 7.14 Å, RbGaO at 7.44 Å, Ga at 7.65 Å, O at 7.86 Å and OB at 7.99 Å beneath it as cut"}, "method": {"name": "r²SCAN on a slab", "program": "dft"}, "notes": ["The cut isn't flat, but goes round some atoms.", "The cut breaks 17.6 Rb–O (2.73 to 3.68 Å) and 2.9 Ga–O (1.81 Å) bonds per nm², for the two new faces together.", "The slab is bare and stoichiometric. A learned potential (PET-OMat) chose its cut and starting positions, from which r²SCAN relaxed it, with its middle held.", "The remaining notes are on the crystal's structure and ground state.", "The gap in r²SCAN is typically 20 to 30% too narrow, by our tests."], "caution": "Some of these results are doubtful; see the notes after them.", "structure": {"cell": {"a": 8.743, "b": 7.805, "c": 11.949, "beta": 104.01}, "sites": [["Rb", "4e", 0.0316, 0.1262, 0.1261], ["Rb", "4e", 0.4414, 0.6213, 0.8472], ["Ga", "4e", 0.186, 0.5659, 0.1339], ["Ga", "4e", 0.3464, 0.1206, 0.8875], ["B", "4e", 0.1545, 0.0937, 0.4131], ["B", "4e", 0.3137, 0.6322, 0.5615], ["O", "4e", 0.0178, 0.0041, 0.3674], ["O", "4e", 0.1878, 0.7053, 0.5947], ["O", "4e", 0.2116, 0.1994, 0.3408], ["O", "4e", 0.2422, 0.0705, 0.5239], ["O", "4e", 0.2881, 0.027, 0.0122], ["O", "4e", 0.3247, 0.5352, 0.2722], ["O", "4e", 0.4549, 0.7177, 0.58]], "relaxed_in": "r²SCAN", "starting_structure": "a measured one from the Crystallography Open Database", "slab": {"atoms": 104, "thickness_A": 23.2, "surface_cell": {"a": 7.81, "b": 8.74, "gamma": 90.0}}}, "values": {"surface_energy_J_per_m2": null, "ionisation_energy_eV": null, "electron_affinity_eV": null}, "ground_state": {"method": "r²SCAN", "program": "dft", "energy_above_hull_meV_per_atom": 0, "magnetic_order": "none"}, "notes_on_the_results": {"notes": ["More than 3.5 Å below the face, neighbouring atoms move 0.5 Å against each other as the slab relaxes, so it may no longer be a piece of this crystal. So its figures are unreliable, and none is given as a value."], "on_the_method": {"known_error": "None applies, since it gives no value."}}, "run_times": {"this_property": ["The learned potential PET-OMat, first guess at the structure, which DFT may not use (52 atoms): 16 s on 4 vCPUs (AMD EPYC).", "The learned potential PET-OMat, screening and relaxations of candidate slabs, 4 runs: from 3.7 min (at most 128 atoms, 1 face) to 20 min (at most 128 atoms, 9 faces) on 16 vCPUs, summing to 48 min.", "r²SCAN relaxation in a fixed cell, 8 runs (cell with vacuum): from 24 s (52 atoms, 6 k-points, 7 steps) to 5.4 min (156 atoms, 4 k-points, 8 steps) on 16 vCPUs, summing to 21 min.", "r²SCAN single point, 12 runs: from 13 s (52 atoms, 18 k-points) to 2.5 min (156 atoms, 6 k-points, cell with vacuum) on 16 vCPUs, summing to 13 min.", "r²SCAN single point with band energies, 5 runs: from 17 s (52 atoms, 12 k-points, bands at 1 k-point) to 4.8 min (156 atoms, 6 k-points, bands at 17 k-points, cell with vacuum) on 16 vCPUs (Intel Xeon), summing to 16 min.", "r²SCAN single point with band energies (52 atoms, 8 k-points, bands at 1 k-point): 16 s on 4 vCPUs (AMD EPYC).", "HSE06 single point (52 atoms, 8 k-points): 31 s on 32 vCPUs (Intel Xeon).", "HSE06 single point (104 atoms, 4 k-points, cell with vacuum): 5.8 min on 16 vCPUs (Intel Xeon).", "Together these used 28 vCPU-hours.", "These runs were for 4 cuts of its faces together."]}}